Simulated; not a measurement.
{"formula": "SrCuMg(PO4)2", "space_group": "P-1", "property": "electric field gradients and quadrupole couplings", "method": {"name": "r²SCAN+U (U = 3 eV on Cu)", "program": "dft", "known_error": "In our tests on 74 crystals, none a known magnet or with a U, 83 quadrupole couplings lay typically 10% from the measured ones, but small ones can be far off, and in four salts with nearly degenerate d orbitals Fe's Mössbauer splittings were mostly 1.6 to 3 times too large."}, "notes": ["The gradients are for atoms at rest. Vzz is the tensor's principal value of largest size. A coupling is the size of eQVzz/h, for the isotope's tabulated quadrupole moment Q (Stone, IAEA, INDC(NDS)-0833, 2021). A site's number counts its element's sites in the structure's order.", "The gradients are those of the magnetic state, whose order, uneven filling of the orbitals or slight distortion can give a site a gradient or an asymmetry that the structure's symmetry forbids. Where it makes a site's atoms differ, the largest is given. An NQR line leaves out the hyperfine field of that order, which would split it.", "The remaining notes are on the crystal's structure and ground state.", "In our tests on ten oxides and oxychlorides of divalent Cu, the gap in r²SCAN with a U missed measured ones by 0.4 eV on average, and was from 1.0 too narrow to 0.4 too wide.", "r²SCAN+U can choose the wrong magnetic order, or give one to a crystal that really has none."], "caution": "Some of these results are doubtful; see the notes after them.", "values": {"sites": {"Sr": {"Vzz_1e21_V_per_m2": 6.25, "asymmetry": 1.0, "isotope": "87Sr", "quadrupole_coupling_size_MHz": 46.1, "highest_NQR_line_MHz": 7.02}, "Cu": {"Vzz_1e21_V_per_m2": -17.5, "asymmetry": 0.1, "Vzz_axis": "at 87° to its shortest bond (to O)", "isotope": "63Cu", "quadrupole_coupling_size_MHz": 93.1, "highest_NQR_line_MHz": 46.6}, "Mg": {"Vzz_1e21_V_per_m2": -1.56, "asymmetry": 0.1, "isotope": "25Mg", "quadrupole_coupling_size_MHz": 7.5, "highest_NQR_line_MHz": 2.25}, "P1": {"Vzz_1e21_V_per_m2": 1.96, "asymmetry": 0.28}, "P2": {"Vzz_1e21_V_per_m2": -2.35, "asymmetry": 0.45}, "O1": {"Vzz_1e21_V_per_m2": 9.38, "asymmetry": 0.89, "isotope": "17O", "quadrupole_coupling_size_MHz": 5.8, "highest_NQR_line_MHz": 1.56}, "O2": {"Vzz_1e21_V_per_m2": 9.24, "asymmetry": 0.5, "isotope": "17O", "quadrupole_coupling_size_MHz": 5.72, "highest_NQR_line_MHz": 1.64}, "O3": {"Vzz_1e21_V_per_m2": 9.0, "asymmetry": 0.46, "isotope": "17O", "quadrupole_coupling_size_MHz": 5.57, "highest_NQR_line_MHz": 1.61}, "O4": {"Vzz_1e21_V_per_m2": 9.03, "asymmetry": 0.72, "isotope": "17O", "quadrupole_coupling_size_MHz": 5.59, "highest_NQR_line_MHz": 1.55}, "O5": {"Vzz_1e21_V_per_m2": 8.14, "asymmetry": 0.18, "isotope": "17O", "quadrupole_coupling_size_MHz": 5.04, "highest_NQR_line_MHz": 1.5}, "O6": {"Vzz_1e21_V_per_m2": 8.25, "asymmetry": 0.32, "isotope": "17O", "quadrupole_coupling_size_MHz": 5.1, "highest_NQR_line_MHz": 1.5}, "O7": {"Vzz_1e21_V_per_m2": 8.14, "asymmetry": 0.78, "isotope": "17O", "quadrupole_coupling_size_MHz": 5.04, "highest_NQR_line_MHz": 1.38}, "O8": {"Vzz_1e21_V_per_m2": 9.15, "asymmetry": 0.38, "isotope": "17O", "quadrupole_coupling_size_MHz": 5.67, "highest_NQR_line_MHz": 1.65}}}, "structure": {"cell": {"a": 5.601, "b": 6.6, "c": 9.1, "alpha": 109.29, "beta": 101.63, "gamma": 99.32}, "sites": [["Sr", "2i", 0.2355, 0.2005, 0.4388], ["Cu", "2i", 0.142, 0.8546, 0.0471], ["Mg", "2i", 0.4987, 0.4184, 0.1502], ["P", "2i", 0.1095, 0.5732, 0.2561], ["P", "2i", 0.3426, 0.0274, 0.7994], ["O", "2i", 0.118, 0.4037, 0.092], ["O", "2i", 0.1219, 0.9359, 0.857], ["O", "2i", 0.1396, 0.481, 0.7024], ["O", "2i", 0.1531, 0.8047, 0.2495], ["O", "2i", 0.2473, 0.9878, 0.6218], ["O", "2i", 0.3413, 0.5549, 0.3725], ["O", "2i", 0.4503, 0.1032, 0.1753], ["O", "2i", 0.4618, 0.2761, 0.9065]], "relaxed_in": "r²SCAN+U (U = 3 eV on Cu)", "starting_structure": "a calculated one from the Materials Project"}, "ground_state": {"method": "r²SCAN+U", "program": "dft", "energy_above_hull_meV_per_atom": 4, "magnetic_order": "antiferromagnetic"}, "notes_on_the_results": {"notes": ["By Löwdin's projections, Cu's d orbitals hold 9.24 electrons, and dxy + dx²−y² − (dxz + dyz)/2 − dz² is −0.69, with z along the axis of Vzz. These counts move charge from anions to cations, so they compare only between sites with like neighbours, and to about 0.03 electron. A positive imbalance makes Vzz more positive, but uneven p orbitals, which aren't counted, often outweigh it.", "Where the asymmetry is near 1, Vzz's sign and axis say little.", "The remaining notes are on the crystal's structure and ground state.", "The electrons with a U may settle in several states, and this is the lowest that a search found in this cell."]}, "run_times": {"this_property": ["r²SCAN+U single point with electric field gradients (26 atoms, 140 k-points, spin-polarised): 1.7 min on 16 vCPUs (AMD EPYC).", "r²SCAN+U single point (26 atoms, 140 k-points, spin-polarised): 1.7 min on 16 vCPUs (AMD EPYC).", "Together these used 54 vCPU-minutes."]}}